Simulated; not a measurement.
{"material": "amorphous SiO₂/largely crystalline HfO₂ with an oxide layer of 75% Tl and 25% La", "family": "dipole layers between amorphous silica and largely crystalline hafnia", "design": {"dopant": "Tl", "codopant": "La", "share": 25}, "added_cations_1e14_per_cm2": {"La": 1.81, "Tl": 5.44}, "method": "Learned potentials made this structure. NEP89 quenched the two films, and PET-MAD relaxed them, and then, with every mass set to 25 u, melted the middle of the stack at 5000 K, held it at 3200 K for 4.5 ps, cooled it to 1400 K in 9 ps and then to 100 K, and relaxed it. r²SCAN at 500 eV (PAW, Γ point, dipole correction) then relaxed it for up to 12 steps, towards 0.12 eV/Å. Atoms tagged 0 stayed where the potentials put them, and those tagged 2 moved as one body. The undoped stacks' and crystalline oxides' values were calculated beforehand in the DFT code, with the same PAW files. A threshold shift is the vacuum step of a blank, which is the same stack with a layer of HfO₂, less this stack's.", "check_against_measurements": "This method missed its check: for six elements, differences between mean shifts were 0.32 V off, where 0.25 was allowed and predicting no change gives 0.44. That supports a large change's direction, and not its size. The other quantities are unchecked. No measured shift was compared for Tl.", "limits": "There is no silicon channel, gate metal or fixed charge, and the layer was put at the interface by hand. The potentials have no explicit long-range electrostatics. PET-MAD's energies favour large dipoles more than r²SCAN's do, so it probably exaggerates differences between layers. The slab's free faces can set its gap. The melt's height is fixed by an assumed volume for each oxide, which the added thickness mostly repeats.", "note": "This is one small glass. Its step scatters from glass to glass by 0.6 to 1.2 V, depending on the layer, so only the mean of many is a prediction. A state's shares are as the DFT code divides it among the atoms, and another division would give other shares.", "zero_of_the_shifts": "The blank only adds HfO₂ to HfO₂, which should shift nothing, yet its vacuum step lies 0.26 ± 0.05 V from that of the stack with no layer, for an unknown cause. So the zero of these shifts is unsure by about that much, and those from the blank were mostly more negative than the measured ones.", "threshold_shift_of_all_cells_V": {"mean": -1.09, "standard_error": 0.087, "cells": 125, "mean_from_the_stack_with_no_layer": -0.82}, "r2SCAN": {"vacuum_step_hafnia_less_silica_eV": -0.544, "slab_gap_eV": 3.686, "highest_filled_state_shares": {"O": 0.95, "Si": 0.0, "Hf": 0.04, "Tl": 0.0, "La": 0.0}, "lowest_empty_state_shares": {"O": 0.36, "Si": 0.01, "Hf": 0.14, "Tl": 0.49, "La": 0.01}, "threshold_shift_V": -1.081, "largest_force_left_eV_per_angstrom": 0.09, "dopants": {"La": {"effective_coordination_number": 4.69, "oxygen_bond_angstrom": 2.352, "share_of_its_oxygens_on_Si": 0.5, "share_of_its_oxygens_on_Hf": 0.5}, "Tl": {"effective_coordination_number": 3.81, "oxygen_bond_angstrom": 2.702, "share_of_its_oxygens_on_Si": 0.5, "share_of_its_oxygens_on_Hf": 0.62}}, "Si_O_Si_bridges": 43, "oxygens_on_one_Si": 10, "O_O_bonds": 0}, "structure_from_the_learned_potentials": {"cell_angstrom": [10.5, 10.5, 29.0], "elements": "O Si O O O O O O O O O O O Si Si Si O O Si Si O O O O Si Si O Si Si O Si O Si O O O O Si O Si Si O O O Si O O O O O Si O O O O O O O Si O Si O Si O O Si Si Si Si O O O O Hf O O O Hf O O O Hf O O Hf O O Hf Hf O O Hf O O O O Hf O O O O Hf Hf O Hf O Hf Hf O Hf O O O Hf O O Hf O O Hf O O O Hf Hf O Hf O O O O Hf Hf O O Hf O O O O O Hf O O Tl O Tl Tl O O Tl O Tl La O La Tl O", "tags": "10011000111011110011001000001110011011000111110101101001111000011100110012112122211122112221111112212122222121121222112122112111221221122111222111111111111111", "positions_angstrom": [[3.561, 1.18, 12.758], [8.002, 7.991, 5.905], [7.133, 3.147, 7.276], [6.39, 4.298, 9.808], [3.566, 5.728, 10.905], [8.863, 3.274, 5.368], [6.727, 7.056, 5.518], [1.797, 2.548, 8.355], [6.657, 4.285, 17.017], [8.365, 5.363, 12.887], [5.979, 6.263, 15.294], [3.029, 1.208, 6.441], [0.779, 9.324, 11.396], [4.424, 0.777, 11.449], [6.033, 8.91, 12.652], [5.84, 4.69, 15.677], [7.755, 9.486, 5.243], [6.931, 1.698, 5.019], [7.004, 4.536, 12.965], [2.711, 0.373, 13.884], [6.109, 5.636, 7.651], [7.339, 0.576, 7.379], [0.076, 3.227, 10.337], [2.779, 5.827, 8.257], [5.842, 5.8, 6.064], [6.678, 1.872, 8.146], [9.803, 2.257, 7.824], [6.895, 0.259, 5.821], [3.164, 9.423, 9.221], [9.292, 7.246, 18.372], [4.955, 6.416, 11.431], [10.271, 7.116, 8.036], [10.006, 3.238, 6.505], [1.05, 0.438, 13.504], [7.15, 3.159, 12.04], [5.298, 10.439, 5.823], [5.76, 6.779, 10.064], [6.369, 2.924, 10.654], [10.113, 4.796, 6.951], [2.876, 5.554, 6.657], [8.895, 7.682, 8.694], [7.17, 1.894, 9.679], [6.614, 3.943, 14.421], [5.661, 10.322, 11.865], [0.36, 9.715, 9.88], [0.117, 8.231, 13.615], [8.03, 8.326, 7.49], [5.712, 5.304, 12.335], [1.516, 6.285, 6.072], [3.475, 0.032, 10.368], [1.089, 9.328, 13.013], [4.183, 9.732, 7.988], [4.933, 2.231, 10.902], [0.881, 2.665, 5.856], [4.234, 6.1, 5.933], [9.472, 8.791, 9.743], [3.085, 0.853, 15.337], [1.57, 9.507, 8.828], [2.558, 6.46, 9.777], [3.01, 3.944, 6.463], [10.464, 6.344, 6.612], [6.355, 4.455, 5.249], [4.367, 0.51, 7.026], [3.3, 7.922, 9.726], [0.014, 0.769, 9.749], [6.601, 5.762, 9.17], [2.219, 2.569, 6.775], [7.271, 3.165, 5.663], [0.334, 2.271, 9.1], [8.122, 6.427, 9.39], [9.401, 7.14, 5.606], [5.075, 1.674, 7.929], [1.866, 4.567, 18.134], [9.174, 10.168, 23.553], [3.916, 7.332, 20.273], [0.447, 10.055, 20.239], [5.673, 8.704, 22.16], [9.156, 5.894, 19.843], [2.174, 0.927, 21.973], [2.174, 3.452, 22.161], [7.424, 0.961, 23.929], [7.494, 8.626, 18.587], [9.255, 4.517, 18.26], [3.896, 8.298, 16.519], [7.423, 7.586, 22.449], [3.922, 6.212, 23.921], [3.883, 2.034, 20.235], [5.764, 8.088, 15.92], [2.174, 10.169, 23.554], [3.925, 9.02, 23.981], [9.172, 0.922, 21.97], [5.646, 0.702, 19.792], [9.208, 2.011, 18.304], [7.483, 2.114, 20.313], [1.831, 1.916, 18.223], [5.666, 9.72, 18.199], [7.551, 3.243, 18.539], [3.924, 0.962, 23.924], [2.174, 8.702, 22.162], [2.676, 9.246, 13.462], [5.674, 6.178, 21.968], [2.202, 5.845, 19.774], [3.924, 2.337, 22.454], [9.174, 3.447, 22.165], [5.674, 4.921, 23.55], [7.421, 3.772, 23.98], [3.922, 7.588, 22.451], [0.372, 3.347, 18.764], [7.423, 9.02, 23.976], [3.856, 8.588, 18.537], [4.889, 7.788, 12.262], [0.425, 3.769, 23.98], [7.459, 7.332, 20.282], [5.675, 10.17, 23.553], [9.175, 8.699, 22.162], [0.421, 6.21, 23.93], [9.173, 0.672, 19.876], [5.718, 7.197, 18.227], [9.177, 6.171, 21.969], [2.199, 0.705, 19.858], [2.168, 6.176, 21.971], [3.924, 3.771, 23.979], [0.399, 2.081, 20.358], [0.433, 8.588, 18.852], [0.423, 7.582, 22.455], [9.281, 9.742, 18.374], [5.648, 6.062, 19.864], [2.086, 9.743, 18.306], [0.424, 9.018, 23.981], [7.423, 6.213, 23.921], [5.891, 2.009, 18.254], [2.173, 4.92, 23.553], [7.422, 2.334, 22.455], [0.418, 7.287, 20.367], [0.419, 4.789, 20.201], [0.424, 2.334, 22.454], [5.674, 3.454, 22.159], [7.406, 10.104, 20.038], [4.069, 4.876, 19.541], [7.268, 4.807, 19.816], [5.676, 0.928, 21.972], [9.174, 4.919, 23.553], [0.422, 0.959, 23.925], [7.572, 8.432, 16.577], [9.428, 1.683, 12.073], [7.512, 8.419, 12.262], [0.73, 0.479, 16.365], [1.411, 4.377, 11.966], [2.076, 7.252, 18.359], [5.834, 9.191, 14.245], [5.627, 1.173, 15.346], [1.113, 6.393, 10.462], [9.006, 6.322, 16.02], [9.368, 7.187, 11.95], [4.306, 4.257, 15.845], [3.807, 3.202, 17.878], [2.409, 6.419, 15.759], [3.921, 10.053, 19.998]]}, "structure_after_r2SCAN": {"cell_angstrom": [10.5, 10.5, 29.0], "elements": "O Si O O O O O O O O O O O Si Si Si O O Si Si O O O O Si Si O Si Si O Si O Si O O O O Si O Si Si O O O Si O O O O O Si O O O O O O O Si O Si O Si O O Si Si Si Si O O O O Hf O O O Hf O O O Hf O O Hf O O Hf Hf O O Hf O O O O Hf O O O O Hf Hf O Hf O Hf Hf O Hf O O O Hf O O Hf O O Hf O O O Hf Hf O Hf O O O O Hf Hf O O Hf O O O O O Hf O O Tl O Tl Tl O O Tl O Tl La O La Tl O", "tags": "10011000111011110011001000001110011011000111110101101001111000011100110012112122211122112221111112212122222121121222112122112111221221122111222111111111111111", "positions_angstrom": [[3.466, 1.238, 12.72], [8.002, 7.991, 5.905], [7.133, 3.147, 7.276], [6.36, 4.342, 9.834], [3.558, 5.777, 10.898], [8.863, 3.274, 5.368], [6.727, 7.056, 5.518], [1.797, 2.548, 8.355], [6.752, 4.659, 17.033], [8.346, 5.376, 12.803], [5.947, 6.537, 15.363], [3.029, 1.208, 6.441], [0.742, 9.359, 11.413], [4.357, 0.832, 11.435], [5.94, 9.004, 12.685], [5.852, 4.952, 15.718], [7.755, 9.486, 5.243], [6.931, 1.698, 5.019], [6.951, 4.617, 12.963], [2.629, 0.465, 13.879], [6.109, 5.636, 7.651], [7.339, 0.576, 7.379], [0.096, 3.295, 10.307], [2.779, 5.827, 8.257], [5.842, 5.8, 6.064], [6.678, 1.872, 8.146], [9.803, 2.257, 7.824], [6.895, 0.259, 5.821], [3.136, 9.451, 9.21], [9.229, 7.759, 18.5], [4.926, 6.511, 11.418], [10.271, 7.116, 8.036], [10.006, 3.238, 6.505], [0.968, 0.509, 13.501], [7.015, 3.2, 12.089], [5.298, 10.439, 5.823], [5.744, 6.842, 10.048], [6.309, 2.958, 10.661], [10.113, 4.796, 6.951], [2.876, 5.554, 6.657], [8.895, 7.682, 8.694], [7.138, 1.936, 9.69], [6.581, 4.156, 14.467], [5.604, 10.4, 11.859], [0.336, 9.752, 9.895], [0.057, 8.308, 13.648], [8.03, 8.326, 7.49], [5.687, 5.431, 12.349], [1.516, 6.285, 6.072], [3.429, 0.063, 10.352], [1.029, 9.4, 13.035], [4.183, 9.732, 7.988], [4.862, 2.274, 10.858], [0.881, 2.665, 5.856], [4.234, 6.1, 5.933], [9.459, 8.812, 9.73], [2.988, 1.001, 15.311], [1.537, 9.543, 8.83], [2.544, 6.482, 9.764], [3.01, 3.944, 6.463], [10.464, 6.344, 6.612], [6.355, 4.455, 5.249], [4.367, 0.51, 7.026], [3.274, 7.945, 9.696], [-0.002, 0.812, 9.787], [6.577, 5.793, 9.178], [2.219, 2.569, 6.775], [7.271, 3.165, 5.663], [0.333, 2.295, 9.104], [8.105, 6.439, 9.384], [9.401, 7.14, 5.606], [5.075, 1.674, 7.929], [1.809, 5.114, 18.29], [9.115, 10.684, 23.695], [3.867, 7.876, 20.399], [0.388, 10.561, 20.373], [5.615, 9.22, 22.302], [9.095, 6.417, 19.986], [2.115, 1.443, 22.115], [2.116, 3.969, 22.304], [7.365, 1.478, 24.071], [7.43, 9.143, 18.696], [9.213, 5.041, 18.425], [3.87, 8.724, 16.638], [7.364, 8.102, 22.592], [3.863, 6.728, 24.063], [3.815, 2.546, 20.378], [5.705, 8.352, 16.02], [2.115, 10.686, 23.697], [3.866, 9.536, 24.123], [9.113, 1.438, 22.112], [5.586, 1.202, 19.948], [9.173, 2.526, 18.448], [7.442, 2.623, 20.454], [1.796, 2.447, 18.358], [5.598, 10.227, 18.376], [7.516, 3.738, 18.67], [3.865, 1.478, 24.067], [2.115, 9.219, 22.304], [2.608, 9.326, 13.501], [5.616, 6.695, 22.11], [2.133, 6.38, 19.93], [3.865, 2.853, 22.596], [9.115, 3.964, 22.307], [5.615, 5.437, 23.692], [7.362, 4.288, 24.122], [3.863, 8.104, 22.594], [0.326, 3.876, 18.924], [7.364, 9.536, 24.118], [3.789, 9.108, 18.66], [4.81, 7.891, 12.229], [0.366, 4.285, 24.122], [7.393, 7.857, 20.409], [5.616, 10.687, 23.695], [9.116, 9.215, 22.304], [0.362, 6.726, 24.072], [9.111, 1.185, 20.015], [5.678, 7.67, 18.324], [9.118, 6.688, 22.111], [2.136, 1.224, 19.997], [2.109, 6.692, 22.113], [3.866, 4.287, 24.121], [0.35, 2.592, 20.497], [0.368, 9.116, 18.987], [0.364, 8.098, 22.597], [9.218, 10.262, 18.49], [5.597, 6.603, 20.015], [2.016, 10.272, 18.407], [0.366, 9.535, 24.123], [7.364, 6.729, 24.063], [5.829, 2.518, 18.423], [2.114, 5.436, 23.695], [7.364, 2.851, 22.597], [0.353, 7.804, 20.496], [0.363, 5.305, 20.364], [0.365, 2.85, 22.596], [5.615, 3.97, 22.301], [7.354, 10.61, 20.165], [4.008, 5.42, 19.718], [7.184, 5.328, 19.903], [5.618, 1.444, 22.115], [9.115, 5.435, 23.695], [0.363, 1.476, 24.067], [7.461, 8.898, 16.669], [9.453, 1.922, 12.124], [7.418, 8.486, 12.32], [0.714, 1.083, 16.458], [1.417, 4.479, 11.971], [2.014, 7.778, 18.499], [5.722, 9.32, 14.26], [5.464, 1.405, 15.589], [1.102, 6.416, 10.443], [8.91, 6.754, 16.183], [9.276, 7.285, 12.014], [4.34, 4.478, 15.951], [3.768, 3.746, 18.098], [2.285, 6.905, 15.978], [3.84, 10.568, 20.126]]}, "run_times": ["melt and quench of 2 cells with the learned potential PET-MAD, 64 runs (158 atoms): 2,806 to 4,915 s each on 4 vCPUs (AMD EPYC, Intel Xeon).", "r²SCAN relaxation, 125 runs (158 atoms): 82 to 870 s each on 16 vCPUs (AMD EPYC, Intel Xeon).", "HSE06 single point, 4 runs (158 atoms): 416 to 994 s each on 16 vCPUs (AMD EPYC, Intel Xeon)."]}